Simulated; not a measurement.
{"fragment": "NH2NH", "formula": "H3N2", "covered_by": "(MeCp)*, 3 in the cell, or 1.9 a nm²", "abbreviations": {"MeCp": "methylcyclopentadienyl, C6H7"}, "face": "Ru(0001)", "about": "Part of a network of reactions for the thermal atomic layer deposition of Ru on itself. The slab was cut from the crystal at rev-vdW-DF2's lattice (a = 2.711, c = 4.276 Å), and is 6.4 Å thick, with its lowest 50% of atoms held. In rev-vdW-DF2's tests of this slab with Cl, CO and an adatom, a finer k-mesh than the energies' moved an energy of adsorption by up to 0.01 eV (0.5%), a wider cell (where the site was the same) by 0.01 eV (0.6%), and more held layers by 0.07 eV (3.3%), where the percentages are of those energies' mean size.", "method": "Plane-wave PAW DFT in our DFT code. rev-vdW-DF2 made the structures and vibrations, from starts that learned potentials proposed, and r²SCAN+rVV10, optB88-vdW and RPBE are single points on those structures. optB88-vdW is close kin to rev-vdW-DF2, so their agreement shows little. RPBE has no dispersion, so it binds large fragments too weakly, to the slab and to each other. A star marks what is adsorbed. Energies are electronic, with no zero-point energy unless they say so. PET-MAD ran with D3 dispersion. The slab is Ru100, with its lowest 50 atoms held, in a cell of 1.59 nm² by 22.5 Å, with a dipole correction. Its k-mesh is 2×2 shifted for structures and 3×3 shifted for energies, which are extrapolated from a Gaussian smearing of 0.2 eV. Each energy had a search for lower electronic states. rev-vdW-DF2's also tested for a magnet, and the other methods have spin only where it found one. In a bond or a structure the slab's atoms are marked (s) and the layer's (l), and z is from the slab's highest atom under the layer alone. Atoms count as bonded within 1.22 times the sum of their covalent radii plus 0.1 Å, and hollows of different stacking aren't told apart. Wavenumbers are with the slab held still, so by the reduced mass the stretch of a bond to one of its atoms is too low, by up to about half where that atom is much the lighter. The layer is held still too, so the stretch of a heavy atom's bond to one of its light atoms can be several times too low. The layer's copies are spectators, and whatever the equation names is added to them. Every structure has that same count, which stay whole on the slab but are arranged anew, and its energy is taken against the layer alone, as its own search arranged it, which needn't be the lowest way. What is added can squeeze the spectators into the rest of a small cell, which can cost more than on a wide face at this coverage. Only a metal atom that is added, bare or in a complex, may bond to spectators, and not if one of its ligands is their like. Any other bond to one counts as another species, and so as another step. Whether such a layer would form, or last at a process's temperature, isn't tested here.", "the_layer_alone_in_rev-vdW-DF2": {"copies_by_their_bonds": {"C to 1 Ru (×5)": 2, "C to 1 Ru (×4); C to 2 Ru": 1}}, "known_errors": ["Against 9 binding energies of H, O and small molecules on Ru, Rh and Ir, derived from measurements, the mean absolute error was 0.33 eV (29% of the mean size) in rev-vdW-DF2, 0.49 (43%) in r²SCAN+rVV10, 0.33 (29%) in optB88-vdW and 0.29 (25%) in RPBE. In rev-vdW-DF2, all of them were too strong. RPBE's error is mostly that of NH₃ and two alkanes, which it binds too weakly or not at all. In rev-vdW-DF2, 7 differences between them of over 0.2 eV (0.61 on average) were 25% off, and 100% had the right sign. So rev-vdW-DF2 missed our pass mark (0.2 eV and 25%, with differences under 50% off and 85% right in sign). Trends between faces are barely tested. No measured case had a halogen, a precursor or a large ligand, or was on Mo or a compound.", "That check is of clean faces. Among spectators only two values were checked, water's binding among O on Ru and CO's barrier to burning among O on Rh (with 0.44 of a layer, against the measured 0.5), and the mean absolute error was 0.18 eV (20% of the mean size) in rev-vdW-DF2, 0.33 (37%) in r²SCAN+rVV10, 0.18 (21%) in optB88-vdW and 0.27 (30%) in RPBE. These are too few for a pass.", "A lower arrangement may exist. A fragment that is no step's reactant has seldom had such a start.", "Of 161 random states and tops on covered faces, a search twice as long from another seed found one lower by over 0.1 eV for 29 (18%), by 1.12 eV at most, and only a higher one for 25. It found one for 1 of the 2 that had none.", "In 14 random cases with no spin in the narrower cells, VASP's r²SCAN+rVV10 gave the saddles' heights over their two ends within 0.008 eV of this program's on average (1.0% of their mean size), and 0.04 eV at worst."], "search": "The learned potential PET-MAD relaxed 73 starts, and then 32 changes to the lowest. Some were set aside, as it bonded to a spectator (2 starts). Another learned potential relaxed the lowest again. DFT relaxed 4 of the proposed structures.", "reaction": "2 NH3(g) → NH2NH* + 1.5 H2(g)", "its_energy_eV": {"covered": {"rev-vdW-DF2": 0.44, "r²SCAN+rVV10": 0.45, "optB88-vdW": 0.47, "RPBE": 1.61, "range": "1.17 eV, 158% of their mean size (0.03 eV without RPBE)", "signs": "agree"}, "clean": {"rev-vdW-DF2": 0.04, "r²SCAN+rVV10": 0.05, "optB88-vdW": 0.08, "RPBE": 1.09}}, "rise_from_the_clean_face_eV": {"rev-vdW-DF2": 0.4, "r²SCAN+rVV10": 0.4, "optB88-vdW": 0.39, "RPBE": 0.52, "range": "0.13 eV, 30% of their mean size (0.01 eV without RPBE)", "signs": "agree"}, "in_rev-vdW-DF2": {"bonded": "N to 2 Ru; N to 1 Ru", "bonded_on_the_clean_face": "N to 2 Ru; N to 1 Ru", "bonds_to_the_slab_Å": {"N1–Ru(s)": [2.13, 2.13], "N3–Ru(s)": [2.18]}, "own_bonds_Å": {"N1–H2": 1.03, "N1–N3": 1.45, "N3–H4": 1.03, "N3–H5": 1.03}, "bader_charge_e": -0.32, "bader_charges_e": {"N1": -0.7, "H2": 0.34, "N3": -0.68, "H4": 0.36, "H5": 0.36}, "work_function_eV": {"the_layer_alone": 3.84, "with_it": 3.53}, "wavenumbers_cm-1": "186 235 336 374 467 589 689 888 1024 1192 1301 1534 3232 3276 3330", "to_the_nearest_spectators_Å": ["H2–H(l) 2.13", "H4–H(l) 2.34", "N1–H(l) 2.79"], "structure_Å": "N1 0.00 0.00 1.57; H2 -0.50 0.33 2.41; N3 1.23 -0.68 1.93; H4 1.86 -0.04 2.44; H5 1.04 -1.53 2.49; Ru(s) -0.88 -1.02 -0.08; Ru(s) 0.44 1.27 -0.08; Ru(s) 1.82 -1.07 -0.13; H(l) -2.62 0.14 2.48; H(l) 4.07 -0.81 2.56; H(l) -1.48 -1.98 2.84"}, "notes": ["Some of the clean face's values are from a cell of another width."], "run_times": ["a search for a fragment's layers with the learned potential PET-MAD (217 atoms): 6,153 s on 16 vCPUs (AMD EPYC).", "anneals by molecular dynamics, and relaxations with a learned potential, and not DFT (139 atoms): 61 s on one shared H100.", "relaxations with a learned potential, and not DFT, 2 runs (139 to 144 atoms): 2 s each on one shared H100.", "rev-vdW-DF2 relaxation of a slab in our DFT code, 8 runs (139 to 144 atoms): 289 to 944 s each on 16 vCPUs (AMD EPYC, Intel Xeon).", "rev-vdW-DF2 single point on a slab in our DFT code, with a search for lower electronic states, 4 runs (139 to 144 atoms): 71 to 1,580 s each on 16 vCPUs (AMD EPYC, Intel Xeon).", "a search for a fragment's poses with the learned potential PET-MAD (105 atoms): 155 s on 16 vCPUs (AMD EPYC).", "a search for a fragment's poses among spectators with the learned potential PET-MAD (144 atoms): 548 s on 16 vCPUs (AMD EPYC).", "r²SCAN+rVV10 single point on a slab in our DFT code, with a search for lower electronic states, 2 runs (139 to 144 atoms): 287 to 377 s each on 16 vCPUs (AMD EPYC).", "optB88-vdW single point on a slab in our DFT code, with a search for lower electronic states, 2 runs (139 to 144 atoms): 114 to 137 s each on 16 vCPUs (AMD EPYC, Intel Xeon).", "RPBE single point on a slab in our DFT code, with a search for lower electronic states, 2 runs (139 to 144 atoms): 64 to 80 s each on 16 vCPUs (AMD EPYC).", "rev-vdW-DF2 force constants of an adsorbate by finite differences in our DFT code (144 atoms): 2,359 s on 16 vCPUs (Intel Xeon)."]}